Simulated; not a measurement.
{"formula": "Pd4InGa3", "space_group": "R3", "property": "relaxed structure and formation energy", "method": {"name": "r²SCAN", "program": "dft", "known_error": "On alloys and other crystals with few anions or none in our tests, it missed measured formation enthalpies by 0.05 eV per atom and volumes by 1.5% on average. Its competing phases and elements may have used any of our builds. Put on one zero, their energies agreed within 0.13 meV per atom in nine of ten, but about one magnetic run in fifty ended in another state."}, "notes": ["A learned potential took the relaxation's first steps, and DFT finished it. No distortion of lower symmetry was looked for, except any that an order of spins or orbitals brings, so the crystal may be unstable against one.", "The hull is built from a list of measured and predicted phases of these elements, in the same method. Most of those were relaxed by a learned potential and then loosely by DFT, which in a few left the potential's cell as it was.", "In our tests the cohesive energies of 22 transition metals missed by 0.4 eV per atom on average, and a compound carries its elements' errors in proportion.", "The states at the Fermi level are averaged over about 0.1 eV.", "A label such as Pd1 counts that element's sites, in the structure's order.", "The formation energy is relative to fcc Pd (ferromagnetic in r²SCAN, unlike the real metal; the moments lower that metal by about 10 meV per Pd atom), tetragonal In and α-Ga.", "Our list of phases has no other structure of this formula, so none was compared."], "values": {"formation_energy_eV_per_atom": -0.611, "energy_above_hull_meV_per_atom": 24, "cohesive_energy_eV_per_atom": 4.03, "band_gap_eV": 0.0, "states_at_fermi_level_per_eV_per_atom": 0.28, "unenhanced_sommerfeld_coefficient_mJ_per_K2_per_mol_of_atoms": 0.65, "density_g_per_cm3": 9.98, "volume_Å3_per_atom": 15.6, "magnetic_order": "none", "dimensions_of_bonding": 3, "is_polar": true, "nearest_neighbours_Å": {"Pd–Ga": 2.55, "Pd–In": 2.68}, "neighbours": {"Pd1": "6 Ga (3 at 2.62 and 3 at 2.74 Å), 1 In at 2.68 Å and 6 Pd (3 at 2.97 and 3 at 3.16 Å)", "Pd2": "5 Ga at 2.55 to 2.83 Å, 2 In at 2.70 and 2.76 Å and 6 Pd at 2.97 to 3.16 Å", "In": "7 Pd (1 at 2.68, 3 at 2.70 and 3 at 2.76 Å) and 6 Ga (3 at 3.08 and 3 at 3.10 Å)", "Ga": "7 Pd at 2.55 to 2.83 Å, 4 Ga (2 at 3.04 and 2 at 3.16 Å) and 2 In at 3.08 and 3.10 Å"}, "lowest_mixture_of_other_formulas": [{"formula": "PdGa", "space_group": "P2_13", "share_of_atoms": 0.75, "formation_energy_eV_per_atom": -0.656, "structure_is_from": "the Materials Project"}, {"formula": "Pd13In9", "space_group": "P-3m1", "share_of_atoms": 0.131, "formation_energy_eV_per_atom": -0.588, "structure_is_by_analogy": true}, {"formula": "Pd2In3", "space_group": "P-3m1", "share_of_atoms": 0.119, "formation_energy_eV_per_atom": -0.556, "structure_is_from": "the Materials Project"}], "energy_above_that_mixture_meV_per_atom": 24}, "structure": {"cell": {"a": 6.992, "c": 8.841}, "sites": [["Pd", "3a", 0, 0, 0], ["Pd", "9b", 0.0127, 0.7562, 0.4649], ["In", "3a", 0, 0, 0.6968], ["Ga", "9b", 0.1079, 0.3958, 0.9042]], "relaxed_in": "r²SCAN", "before_relaxation": {"source": "a calculated one from the Open Quantum Materials Database", "space_group": "R3", "cell": {"a": 7.078, "c": 8.92}, "sites": [["Pd", "3a", 0, 0, 0], ["Pd", "9b", 0.0138, 0.7566, 0.4638], ["In", "3a", 0, 0, 0.6959], ["Ga", "9b", 0.1071, 0.3957, 0.9034]]}}, "notes_on_the_results": {"notes": ["The relaxed crystal is itself among the listed phases, one from OQMD.", "No lower state came from starting with parallel spins.", "Its electrons could fill whole bands, but these overlap the next by at least 1.52 eV."]}, "run_times": {"relaxation_and_ground_state": ["The learned potential PET-MAD, first guess at the structure, which DFT may not use (8 atoms): 10 s on 4 vCPUs (AMD EPYC).", "r²SCAN single point, 5 runs (8 atoms): from 10 s (81 k-points, spin-polarised) to 27 s (686 k-points) on 4 vCPUs (AMD EPYC), summing to 82 s.", "r²SCAN relaxation, 2 runs (8 atoms, 5 steps): 11 s (324 k-points) and 18 s (686 k-points) on 16 vCPUs (AMD EPYC).", "r²SCAN single point with band energies (8 atoms, 432 k-points, bands at 342 k-points): 20 s on 16 vCPUs (AMD EPYC).", "Together these used 19 vCPU-minutes."]}}